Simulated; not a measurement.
{"formula": "ScTe", "space_group": "P6_3/mmc", "property": "lattice thermal conductivity", "of": {"temperature_K": 300}, "method": {"name": "the phonons' Boltzmann equation with three-phonon, four-phonon and isotope scattering but none by electrons, and wave-like tunnelling between branches, on forces from r²SCAN", "program": "The DFT code, phono3py 4.13 and FourPhonon 1.3, with our own scripts for the force constants", "known_error": "In our test on six metals, against the lattice's part in published calculations that have the electrons' scattering, three came within 15% and three were about 2 to 4 times too high, and four carbides and nitrides that we checked for their high values were 4 to 9 times too high."}, "notes": ["The conductivity is a mean over directions, for the perfect lattice as it is at 0 K, whether or not that survives to this temperature.", "The force constants were fitted to the forces in 78 randomly displaced supercells, without the long-range forces of Born charges, which need a gap.", "In r²SCAN the crystal has no gap, or one of under 0.1 eV. Heat that electrons carry, which is most of a good metal's, is left out, and so is their scattering of phonons. In our test, InAs, InSb and black phosphorus, whose calculated gaps are under 0.1 eV, came within 13% of their measured conductivities. Cu, TiC and θ-TaN came within 15% of the lattice's part in published calculations that have that scattering, but W was 4 times as high. Al was about 2 to 3.5 times as high as published even without it. TiN, HfN, TaC and NbC, which were checked for their high values, were 4 to 9 times as high as published lattice parts.", "The strongest bonds set the cubic forces' share, which says little of a loosely held atom.", "The carriers' medians are weighted by the heat that each mode carries, and that of the free path needn't be the product of the other two. These medians follow whichever modes still carry the heat, so more scattering can raise them.", "Branches are counted from the lowest at each wavevector.", "The phonons' mesh has 1,445 wavevectors, and a listed mode's share of the heat is that of all its equivalent wavevectors together. The modes nearest Γ also stand for the longer waves that the mesh misses, so their shares, and those of the lowest frequencies, depend on the mesh.", "Tunnelling between branches is in the conductivity, and is left out of the shares of the heat and of the medians.", "The grains' walls are taken to scatter every phonon. The values by axis within one grain have the bulk crystal's tunnelling.", "An element's sites are numbered in the order in which the structure lists them.", "The heat capacity and the diffusivity too are the vibrations' alone.", "The supercells' electrons are smeared by 0.2 eV, which weakens any anomaly that comes from the Fermi surface.", "Wavevectors q are in the reciprocal axes of the conventional cell.", "The values leave out spin–orbit coupling.", "The remaining notes are on the crystal's structure and ground state.", "A real form can lie above another if it is made at high pressure or temperature. DFT can also misrank two forms, as r²SCAN puts rutile above anatase, and hcp Co above bcc."], "values": {"conductivity_W_per_m_K": 4.9, "conductivity_by_axis_W_per_m_K": {"a": 4.2, "b": 4.2, "c": 6.3}, "isotopically_pure_conductivity_W_per_m_K": 4.9, "conductivity_in_100_nm_grains_W_per_m_K": 3.3, "conductivity_by_axis_within_one_100_nm_grain_W_per_m_K": {"a": 2.7, "b": 2.7, "c": 4.6}, "frequency_below_which_heat_is_carried_in_100_nm_grains_cm-1": {"50%": 67, "90%": 110}, "percent_of_heat_by_the_lowest_three_branches_in_100_nm_grains": 44, "lattice_thermal_diffusivity_mm2_per_s": 3.1, "isochoric_heat_capacity_MJ_per_m3_K": 1.56, "heat_carriers": {"median_free_path_nm": 27, "median_speed_km_per_s": 2.2, "median_lifetime_ps": 9.6, "percent_of_heat_capacity_that_carries_half_the_heat": 2.2}, "frequency_below_which_heat_is_carried_cm-1": {"50%": 52, "90%": 102}, "percent_of_heat_by_frequency_cm-1": {"0 to 20": 11, "20 to 40": 26, "40 to 60": 20, "60 to 80": 19, "80 to 100": 13, "100 to 120": 6, "over 120": 5}, "percent_of_heat_by_branch": {"1": 24, "2": 11, "3": 23, "4": 8, "5": 9, "6": 9, "7 to 24": 17}, "modes_that_carry_the_most_heat": [{"branch": 3, "at": "q = (1/17, 0, 0)", "equivalent_wavevectors": 6, "frequency_cm-1": 22, "speed_km_per_s": 4.1, "lifetime_ps": 100, "percent_of_heat": 5.7}, {"branch": 1, "at": "q = (1/17, 0, 1/5)", "equivalent_wavevectors": 12, "frequency_cm-1": 15, "speed_km_per_s": 2.1, "lifetime_ps": 210, "percent_of_heat": 5.1}, {"branch": 3, "at": "q = (0, 0, 1/5)", "equivalent_wavevectors": 2, "frequency_cm-1": 21, "speed_km_per_s": 4.2, "lifetime_ps": 240, "percent_of_heat": 4.7}, {"branch": 1, "at": "q = (1/17, 0, 0)", "equivalent_wavevectors": 6, "frequency_cm-1": 12, "speed_km_per_s": 2.2, "lifetime_ps": 200, "percent_of_heat": 3.3}, {"branch": 3, "at": "q = (1/17, 0, 1/5)", "equivalent_wavevectors": 12, "frequency_cm-1": 35, "speed_km_per_s": 4.8, "lifetime_ps": 11, "percent_of_heat": 1.4}, {"branch": 1, "at": "q = (1/17, 1/17, 2/5)", "equivalent_wavevectors": 12, "frequency_cm-1": 27, "speed_km_per_s": 1.8, "lifetime_ps": 84, "percent_of_heat": 1.2}, {"branch": 1, "at": "q = (1/17, 1/17, 1/5)", "equivalent_wavevectors": 12, "frequency_cm-1": 25, "speed_km_per_s": 2.9, "lifetime_ps": 31, "percent_of_heat": 1.2}, {"branch": 3, "at": "q = (1/17, 1/17, 0)", "equivalent_wavevectors": 6, "frequency_cm-1": 38, "speed_km_per_s": 3.8, "lifetime_ps": 31, "percent_of_heat": 1.2}], "heat_capacity_weighted_anharmonic_linewidth_percent_of_frequency": 2.2, "cubic_forces_at_classical_thermal_displacements_percent_of_harmonic": 21, "four_phonon_percent_of_heat_carrying_phonons_scattering": 8, "tunnelling_percent_of_conductivity": 5}, "structure": {"cell": {"a": 4.132, "c": 13.735}, "sites": [["Sc", "4f", "1/3", "2/3", 0.6192], ["Te", "2a", 0, 0, 0], ["Te", "2c", "1/3", "2/3", 0.25]], "relaxed_in": "r²SCAN", "starting_structure": "a measured one from the Crystallography Open Database"}, "ground_state": {"method": "r²SCAN", "program": "dft", "energy_above_hull_meV_per_atom": 19, "magnetic_order": "none"}, "notes_on_the_results": {"notes": ["The conductivity would be 8% higher without four-phonon scattering, and 1% higher in the relaxation-time approximation.", "Our own correction for the longest sound waves, which phono3py's mesh samples poorly, gives 9% of the conductivity.", "Tunnelling isn't calculated again for the mean values without four-phonon scattering, with one isotope of each element and in grains, but is held at 0.26 W/(m K).", "By the fitted force constants, the lowest optical mode at Γ is 75 cm⁻¹, moving the atoms mostly perpendicular to c, with 74% of its kinetic energy on Te (74% on Te1) and 26% on Sc; and the lowest mode of the waves that double the cell, at M, is 32 cm⁻¹, with 61% of its kinetic energy on Te (47% on Te1 and 13% on Te2) and 39% on Sc. Under 40 cm⁻¹ the fit can be off by tens of cm⁻¹, and can hide a weak instability.", "A separate calculation of its harmonic spectrum, by frozen waves, found no imaginary mode at its own wavevectors.", "The remaining notes are on the crystal's structure and ground state.", "The crystal lies 19 meV per atom above another structure of this formula, one from the Materials Project in space group P6_3/mmc too but with its atoms arranged differently."]}, "run_times": {"this_property": ["Drawing of randomly displaced supercells: 1 s on 4 vCPUs (AMD EPYC).", "r²SCAN single point, 82 runs: from 14 s (24 atoms, 36 k-points) to 67 s (40 atoms, 54 k-points) on 16 vCPUs (AMD EPYC), summing to 35 min.", "phono3py and FourPhonon, phonon Boltzmann transport with three-phonon scattering and randomly sampled four-phonon processes, after a fit of force constants to given forces (8 atoms, 1,445 three-phonon q-points): 2.9 min on 16 vCPUs (Intel Xeon).", "Together these used 10 vCPU-hours."]}}